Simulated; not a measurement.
{"formula": "FeAl2TeO8", "space_group": "Cmmm", "property": "magnetic ordering temperature, exchange couplings and magnons", "method": {"name": "r²SCAN+U (U = 2.5 eV on Fe) fit to collinear orders' energies, with a classical Monte Carlo", "program": "The DFT code and UppASD 6.0.2", "known_error": "On oxides and fluorides with a U it was mostly too low, and came within a quarter of the measured ordering temperature for 7 of 9 in our first test but only 1 of 11 in a second, where it gave 0.1 to 2 times the measured one, and it was far too high for a ferromagnetic iodide."}, "notes": ["These values belong to the calculated collinear order, which may well not be the real one, and another order would have others.", "The couplings are from the energies of collinear orders, with the relaxed crystal held. 10 runs were made, in cells of up to 24 atoms. The k-meshes have 40 to 48 points.", "They are fitted to E = −Σ J e·e over pairs of unit vectors, so a positive J favours parallel spins. There are 5 couplings, out to 8.5 Å, which take in those of longer bonds. The fit has no separate term for one bond within that reach. They have as many terms as there are energies, so nothing tests the fit.", "The model leaves out anisotropy, which can hold a collinear order against a small gain.", "The Curie–Weiss temperature is much rougher than an ordering temperature, and can have the wrong sign where couplings compete.", "A coupling's neighbours are the number of such pairs that an atom of its first site has, on average.", "With the same couplings, quantum spins S would have mean-field and Curie–Weiss temperatures (S + 1)/S times as large as these classical ones.", "With a U the couplings and magnons may still be too strong. Classical spins order too low, which can hide that in the temperature.", "The values leave out spin–orbit coupling.", "The remaining notes are on the crystal's structure and ground state.", "In our tests on oxides, the gap in r²SCAN with a U missed measured ones by 0.5 eV on average, and was about as often too wide as too narrow.", "r²SCAN+U can choose the wrong magnetic order, or give one to a crystal that really has none."], "caution": "Some of these results are doubtful; see the notes after them.", "values": {"neel_temperature_K": null, "mean_field_temperature_K": null, "curie_weiss_temperature_K": -23, "model_keeps_the_order": false, "magnon_bandwidth_meV": null, "mean_spins_with_what_they_induce_μB": {"Fe": 2.0}, "chief_couplings": [{"pair": "Fe–Fe", "distance_Å": 4.43, "neighbours": 4, "spins": "half opposed", "J_meV": -0.79}, {"pair": "Fe–Fe", "distance_Å": 5.81, "neighbours": 2, "spins": "opposed", "J_meV": -0.18}, {"pair": "Fe–Fe", "distance_Å": 6.14, "neighbours": 2, "spins": "opposed", "J_meV": -1.04}, {"pair": "Fe–Fe", "distance_Å": 7.31, "neighbours": 8, "spins": "half opposed", "J_meV": -0.02}, {"pair": "Fe–Fe", "distance_Å": 8.46, "neighbours": 4, "spins": "parallel", "J_meV": -0.04}]}, "structure": {"cell": {"a": 6.142, "b": 6.376, "c": 5.813}, "sites": [["Fe", "2a", 0, 0, 0], ["Al", "4l", 0, 0.5, 0.2406], ["Te", "2d", 0, 0, 0.5], ["O", "4g", 0.3005, 0, 0], ["O", "4h", 0.3105, 0, 0.5], ["O", "8n", 0, 0.1952, 0.2476]], "relaxed_in": "r²SCAN+U (U = 2.5 eV on Fe)", "starting_structure": "a calculated one from the Alexandria database"}, "ground_state": {"method": "r²SCAN+U", "program": "dft", "energy_above_hull_meV_per_atom": 90, "magnetic_order": "antiferromagnetic"}, "notes_on_the_results": {"notes": ["All of one atom's couplings add up to: Fe +2.28 meV. In such a sum each counts as positive where it favours this order. In the model, parallel spins lie 4.1 meV per spin above this order, with the structure held.", "Cooled in UppASD, the model ends in a spiral or canted state, 0.30 meV per spin below this order. That gain is 20.7% of the cooled state's energy. In that state the Fe–Fe pairs at 4.43 Å that are parallel in this order have a mean cosine of −0.38, and the Fe–Fe pairs at 4.43 Å that are opposed in this order have a mean cosine of −0.42.", "In a classical Monte Carlo (UppASD) the cooled state orders at 4.8 K, against 11 K in mean field. Since that state isn't the collinear order that was calculated, neither of its temperatures is given as a value."]}, "run_times": {"this_property": ["r²SCAN+U single point, 10 runs (24 atoms, spin-polarised): from 17 s to 27 s (both of those: 48 k-points) on 4 vCPUs (AMD EPYC), summing to 3.8 min.", "UppASD, classical Heisenberg Monte Carlo temperature scan with the model's ground state (2 spins and 20 couplings per cell, supercells of some thousands of spins): 28 s on 16 vCPUs (Intel Xeon).", "Together these used 22 vCPU-minutes."]}}